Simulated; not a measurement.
{"property": "capture of carriers at a defect's level", "host": "hexagonal La₂O₃", "formula": "La2O3", "space_group": "P-3m1", "defect": "Sb on a site of La", "symbol": "Sb_La", "level": "(-1/-2)", "method": "Every value is calculated by DFT, and not measured, in our plane-wave PAW DFT code. Each is under its method's name: the screened hybrid HSE06; DD-r²SCAN, which is r²SCAN with a share of 1/ε∞ = 0.225 of unscreened exact exchange; the middle-range hybrid HISS; or plain r²SCAN, whose gap is too narrow. The cell has 120 sites, on r²SCAN's lattice, with one mean-value k-point and smooth cutoffs centred on 510 eV (HSE06 and HISS) and 540 eV (DD-r²SCAN and r²SCAN). Each charge's start came from a search of many sites, shapes and spins in r²SCAN and HSE06. HSE06 relaxed those starts. To find two states that a downhill path joins, one charge's structure is then given the other charge and relaxed. Each method relaxed both states at those spins, and followed each along the line through the minima, with closed shells kept unpolarised. Lower electronic states were searched for at both minima's structures, and not at the other points. The points take a looser SCF tolerance than the default, which moved a test's energy by under 0.2 meV. Where the carrier leaves its orbital on the defect, the difference of the two curves is extended as a straight line. Levels have Kumagai and Oba's correction (Phys. Rev. B 89, 195205), and count from that method's own band edges. The ions beyond the cell are added, as a second vibration that a point charge displaces, to the relaxation energies, Huang–Rhys factors, light, barriers and cross-sections. Cross-sections follow Alkauskas, Yan and Van de Walle (Phys. Rev. B 90, 075202), on each method's anharmonic curves. All take HSE06's electron–phonon coupling with the bands within 26 meV of the edge, uncorrected for the cell's charge, and a point charge's Sommerfeld factor at HSE06's harmonic mean mass. That analysis is by our own code. There is no spin–orbit coupling, dispersion term, vibrational entropy or narrowing of the gap by vibrations.", "lab_check": {"result": "This kind missed most of the marks that were set before it was compared with measurements. Only its levels passed. The figures are HSE06's, mostly for Si, Ge and GaN, and no gate oxide or silicon nitride was checked.", "levels": "Passed in HSE06 and DD-r²SCAN, and missed in the other two. 55 of 57 were found, and missed by 0.13 eV on average (10% of the gap), and by up to 0.67. DD-r²SCAN's missed by 0.13, HISS's by 0.18 and r²SCAN's by 0.28. Differences within a host missed by 0.14 eV, which is 90% of their mean size, though those over 0.2 eV had the right sign in 93% of pairs. The only three in oxides (Ga₂O₃ and ZnO) were all about 0.4 eV too shallow (34 to 71% of their depth). HSE06's gaps of GaN and AlN are 8% too narrow, and the other hybrids' 5 to 16% too wide. Oxides' gaps may be further off.", "relaxation_energies": "Missed. 20 were too large by 0.17 eV on average (53% of the measured mean), as an offset and not a factor, and the other hybrids' were larger still. In GaN about 0.07 eV of that comes from how the measured ones are defined. Changes within a host were good to 28%, and those over 0.1 eV had the right sign in 96% of pairs. Ten phonon energies were 37% too low, largely as they leave out the ions beyond the cell.", "light": "Missed. All 16 energies were too low, by 0.45 eV on average (17%; DD-r²SCAN's missed by 12% and HISS's by 11%) and by up to 1.3 in ZnO, though changes over 0.2 eV within a host all had the right sign. Ten widths in GaN were within 11% on average, but their order was unreliable.", "cross_sections": "Missed badly. 30 of 44 got a value. The 16 that release under three times their relaxation energy were off by a median factor of 10, and by up to 10⁵. The other 14 were off by a median factor of about 6,000, and by up to 10¹⁰ or more, nearly all too low, as were all 7 at attractive centres.", "barriers": "Missed. The cross-sections' own had a value for only 11, which missed by 0.02 eV on average, or as much as their size. Of the 16 classical barriers on the curves, 8 were under 0.1 eV, and the rest were 0.12 to 2.3 eV. So a high barrier or a small cross-section here doesn't show that the real capture is slow."}, "known_error": "A random sample, of 69 levels of 25 defects, was repeated in HSE06 in a cell about twice as large, at one k-point. In gaps over 2 eV the levels moved by 0.3% of the gap on average, the relaxation energies by 1.5% of their mean and the barriers by 5% of theirs. In narrower gaps those were 1.3%, 7% and 27%, the last mostly in a few cases. Cross-sections typically moved under twofold, but at worst by over 10⁵ (in Ge). By the later, fuller set of those repeats, about one in nine distances between the minima, and one in seven Huang–Rhys factors, moved by 10% or more. Searching 26 crossings in all coordinates changed their barriers by about 20% of their mean, and lowered 5 by over 0.1 eV. In a small cell, VASP's HSE06 repeated 172 sums of the two relaxation energies to 0.3% of their mean in the wider gaps, and to 0.5% in the narrower. In one more it ended in another electronic state, and was 55% higher. A barrier that rests on an extended curve is rough. Searching 47 defects again, with three times the random moves, found a state that was over 0.1 eV lower at 5 of their 154 stable charges (3%), all in oxides.", "definitions": "Q is the mass-weighted distance along the straight line from the higher charge's minimum (x = 0) to the lower's (x = 1). A charge's relaxation energy is its energy at the other's structure above its own minimum. Its phonon energy is from the cell's curvature along Q about that minimum, and its Huang–Rhys factor counts the phonons in its relaxation. A barrier on the curves is the least classical energy at which the two states meet, with the carrier at its band's edge. Tunnelling or a crossing off the line can make a real activation energy far lower, and a repulsive centre's field adds to it. Marcus's is (released − λ)²/4λ, for the mean relaxation energy λ, where the two are within twofold. A capture is inverted if it releases more than the final charge's relaxation energy. Light's energies are vertical ones, between the level and that band's edge. They're given where they lie in the gap and both charges keep the carrier on the defect, and don't show that it glows. A width is at half height, for a Gaussian. It takes one vibration along the line for all those in the cell, and so is narrower than they would give wherever soft and stiff ones both take part. A cross-section is for direct capture by many phonons alone, into one final structure, and is the coefficient over √(3kT/m), with the density-of-states mass. It leaves out capture through excited or hydrogen-like states, other vibrations, Auger capture and light, so a real one can be far larger. The carrier is taken to be in its band, though many oxides trap holes by themselves. A host's atom between the sites, with an empty site beside it, has sometimes just swung aside by about 1 Å, with its bonds whole. A small v is a vacancy.", "notes_with_values_in_HSE06_unless_they_name_another_method": ["In this host HSE06 traps a hole with no defect, about 0.29 eV from its band's edge. So a defect binds one only by as much as its level is deeper than that.", "Some of these results are doubtful; see the notes after them."], "band_gap_eV": {"HSE06": 5.24, "DD-r²SCAN": 6.03, "HISS": 5.89, "r²SCAN": 4.23}, "level_above_valence_band_eV": {"HSE06": 3.71, "DD-r²SCAN": 4.27, "HISS": 4.33, "r²SCAN": 3.08}, "distance_between_the_minima_u½Å": {"HSE06": 3.91, "DD-r²SCAN": 3.8, "HISS": 3.82, "r²SCAN": 3.9}, "longest_move_of_an_atom_Å": {"HSE06": 0.29, "DD-r²SCAN": 0.29, "HISS": 0.29, "r²SCAN": 0.3}, "part_of_each_relaxation_energy_from_ions_beyond_the_cell_eV": 0.31, "states": [{"charge": -1, "net_spin_μB": 1, "structure_in_HSE06": "One Sb lies 0.64 Å from a 7-fold site of La, with 3 O at 2.04 to 2.17 Å.", "relaxation_energy_eV": {"HSE06": 1.17, "DD-r²SCAN": 1.21, "HISS": 1.24, "r²SCAN": 1.11}, "phonon_energy_meV": {"HSE06": 22, "DD-r²SCAN": 23, "HISS": 23, "r²SCAN": 21}, "Huang_Rhys_factor": {"HSE06": 45.0, "DD-r²SCAN": 44.0, "HISS": 45.0, "r²SCAN": 43.0}}, {"charge": -2, "net_spin_μB": 0, "structure_in_HSE06": "One Sb lies 0.93 Å from a 7-fold site of La, with 4 O at 2.13 to 2.72 Å.", "relaxation_energy_eV": {"HSE06": 1.31, "DD-r²SCAN": 1.35, "HISS": 1.39, "r²SCAN": 1.2}, "phonon_energy_meV": {"HSE06": 24, "DD-r²SCAN": 25, "HISS": 26, "r²SCAN": 24}, "Huang_Rhys_factor": {"HSE06": 46.0, "DD-r²SCAN": 46.0, "HISS": 47.0, "r²SCAN": 43.0}}], "electron_capture": {"reaction": "Sb_La(-1) + e⁻ → Sb_La(-2)", "centre": "repulsive", "energy_released_eV": {"HSE06": 1.53, "DD-r²SCAN": 1.77, "HISS": 1.56, "r²SCAN": 1.14}, "barrier_on_the_curves_eV": {"HSE06": 0.01, "DD-r²SCAN": 0.03, "HISS": 0.01, "r²SCAN": 0.0}, "Marcus's_barrier_eV": {"HSE06": 0.02, "DD-r²SCAN": 0.05, "HISS": 0.01, "r²SCAN": 0.0}, "emitted_light_eV": {"HSE06": 0.22, "DD-r²SCAN": 0.42, "HISS": 0.17}, "absorbed_light_that_frees_the_carrier_eV": {"HSE06": 2.7, "DD-r²SCAN": 2.97, "HISS": 2.8, "r²SCAN": 2.26}, "direct_multiphonon_cross_section_at_300_K_cm²": {"HSE06": 4.2e-17, "DD-r²SCAN": 2.1e-17, "HISS": 4.4e-17, "r²SCAN": 5.1e-17}, "its_range_among_the_hybrids_in_decades": 0.3, "in_HSE06": {"coupling_eV_per_u½Å": 0.0052, "coupling_taken_at": "Sb_La(-2)", "Sommerfeld_factor_at_300_K": 0.052, "coefficient_at_300_K_cm³_per_s": 4.9e-10, "cross_section_cm²": {"150 K": 1.9e-17, "450 K": 5.5e-17}, "its_activation_energy_near_300_K_eV": 0.02}}, "hole_capture": {"reaction": "Sb_La(-2) + h⁺ → Sb_La(-1)", "centre": "attractive", "energy_released_eV": {"HSE06": 3.71, "DD-r²SCAN": 4.27, "HISS": 4.33, "r²SCAN": 3.08}, "barrier_rests_on_an_extended_curve_in": "HSE06, DD-r²SCAN and HISS", "barrier_on_the_curves_eV": {"DD-r²SCAN": "over 2.5", "HISS": "over 2.5"}, "Marcus's_barrier_eV": {"HSE06": 1.23, "DD-r²SCAN": 1.75, "HISS": 1.72, "r²SCAN": 0.8}, "emitted_light_eV": {"HSE06": 2.54, "DD-r²SCAN": 3.06, "HISS": 3.09, "r²SCAN": 1.97}, "its_width_at_0_K_eV": {"HSE06": 0.44, "DD-r²SCAN": 0.45, "HISS": 0.46, "r²SCAN": 0.44}, "absorbed_light_that_frees_the_carrier_eV": {"HSE06": 5.01, "DD-r²SCAN": 5.61, "HISS": 5.72}, "doubts_on_the_cross_section": "In HSE06 the capture releases over three times its relaxation energy, where one vibration gives far too little, and other routes usually take over. An attractive centre often captures much faster through its hydrogen-like states.", "direct_multiphonon_cross_section_at_300_K_cm²": {"HSE06": "under 1e-24", "DD-r²SCAN": "under 1e-24", "HISS": "under 1e-24", "r²SCAN": "under 1e-24"}, "in_HSE06": {"coupling_eV_per_u½Å": 0.0087, "coupling_taken_at": "Sb_La(-1)", "Sommerfeld_factor_at_300_K": 17.0}}, "agreement_between_methods": {"the_level_lies": {"in the gap's upper half": "HSE06, DD-r²SCAN, HISS and r²SCAN"}, "the_lower_barrier_on_the_curves_is": {"the electron's": "HSE06, DD-r²SCAN, HISS and r²SCAN"}, "the_electron's_capture_is": {"inverted": "HSE06, DD-r²SCAN and HISS", "not inverted": "r²SCAN"}, "the_hole's_capture_is": {"inverted": "HSE06, DD-r²SCAN, HISS and r²SCAN"}, "range_of_λ_among_the_hybrids_as_percent_of_its_mean": 6}, "atoms_in_HSE06": {"orbital_that_takes_the_carrier": "By Löwdin's projections at x = 0.5 and one k-point, which can make like atoms differ, it has 49% on Sb1 (mostly p), 8% on La1 (mostly d), 7% on La2 (mostly d), 5% on O3 (mostly p) and 5% on O2 (mostly p), and 1% on the half of the atoms that is furthest from the defect.", "bonds_and_near_distances_that_change_most_Å_from_-1_to_-2": ["O9–La2 2.787 → 2.879", "Sb1–O1 2.040 → 2.129", "La3–O10 2.655 → 2.743", "O3–Sb1 2.168 → 2.255", "La1–O8 2.794 → 2.877", "O2–Sb1 2.162 → 2.236"], "columns": "atom | place at x = 0, in Å from the defect's middle | move to x = 1, in Å | moments at x = 0 and 1, in μB | Bader charges likewise", "nearest_atoms": ["Sb1 | 0.00 0.00 0.00 | -0.24 -0.14 -0.10 | 0.44 0.00 | 1.33 0.78", "O1 | 0.44 0.26 -1.98 | 0.05 0.03 -0.07 | 0.04 0.00 | -1.39 -1.39", "O2 | 0.55 -2.06 -0.35 | 0.04 -0.14 0.00 | 0.08 0.00 | -1.39 -1.39", "O3 | -1.52 1.51 -0.34 | -0.12 0.11 0.00 | 0.08 0.00 | -1.39 -1.39", "O4 | -1.75 -1.00 1.96 | 0.01 -0.01 0.05 | 0.05 0.00 | -1.44 -1.44", "O5 | 2.60 1.49 -0.39 | 0.10 0.06 -0.02 | 0.02 0.00 | -1.38 -1.37", "La1 | -1.53 -3.10 0.31 | -0.01 0.01 -0.03 | 0.07 0.00 | 2.11 2.08", "La2 | -3.46 0.22 0.31 | 0.00 -0.02 -0.03 | 0.07 0.00 | 2.11 2.08", "O6 | 0.47 2.90 1.93 | 0.05 0.04 0.01 | 0.01 0.00 | -1.45 -1.45", "La3 | -1.54 1.45 -2.81 | -0.01 -0.02 0.04 | 0.02 0.00 | 2.14 2.12", "La4 | 0.49 -2.05 -2.82 | -0.02 0.01 0.04 | 0.02 0.00 | 2.14 2.12", "O7 | 2.75 -1.08 1.93 | 0.05 0.00 -0.01 | 0.01 0.00 | -1.45 -1.45", "O8 | 0.49 -4.25 1.86 | 0.01 -0.06 0.04 | 0.00 0.00 | -1.47 -1.47", "O9 | -3.48 2.53 1.87 | -0.05 0.04 0.05 | 0.00 0.00 | -1.47 -1.47", "O10 | 0.42 2.48 -4.29 | 0.01 0.05 -0.04 | 0.00 0.00 | -1.47 -1.48"]}, "curves_in_HSE06": {"columns": "x | Q in u½Å | the cell's energy in eV above its own minimum, of Sb_La(-1) | of Sb_La(-2). Brackets mark a point that the curve leaves out, as one charge's electrons are changing their state there or before it, and a dash one that wasn't obtained.", "points": ["-2.37 | -9.27 | (2.409) | –", "-1.35 | -5.26 | (1.176) | –", "-0.85 | -3.31 | 0.581 | (2.590)", "-0.40 | -1.57 | 0.136 | 1.815", "0.00 | 0.00 | 0.000 | 0.998", "0.25 | 0.98 | 0.054 | 0.578", "0.50 | 1.96 | 0.217 | 0.263", "0.75 | 2.93 | 0.487 | 0.067", "1.00 | 3.91 | 0.860 | 0.000", "1.36 | 5.33 | 1.569 | 0.145", "1.74 | 6.80 | 2.487 | 0.601", "2.13 | 8.32 | (3.627) | 1.395", "2.54 | 9.94 | (5.080) | 2.590"]}, "host_crystal": {"primitive_cell_Å": ["3.9352 0.0000 0.0000", "-1.9676 3.4080 0.0000", "0.0000 0.0000 6.1270"], "supercell_matrix": [[2, 4, 0], [2, -2, 0], [-1, -2, -2]], "nearest_image_Å": 13.6, "means_over_directions_in_r²SCAN": {"optical_permittivity": 4.45, "static_permittivity": 26.2, "mean_longitudinal_optical_phonon_meV": 64}, "masses_of_one_band_and_valley_in_HSE06": {"electron": {"density_of_states": 1.0, "harmonic_mean": 1.0}, "hole": {"density_of_states": 2.3, "harmonic_mean": 1.9}}}, "notes_on_the_results": {"notes_with_values_in_HSE06_unless_they_name_another_method": ["Sb_La(-1) is never the lowest charge (a negative U), by at least 0.63 eV: 0 and -2 are equal at 3.94 eV from the valence band's edge.", "This Sb_La(-2) lies 0.39 eV above the lowest that was found at that charge, and so is metastable. The level between the two charges' lowest states is at 3.31 eV from the valence band's edge."]}, "run_times": ["HSE06 relaxation and search for lower electronic states in our DFT code, 4 runs (120 atoms): 21 to 29 s each on one H100.", "HSE06 in our DFT code: both charges' relaxations, the points of both curves, and the searches for lower electronic states (120 atoms): 166 s on one H100.", "HSE06 relaxation of the perfect supercell, and band edges in the primitive cell, in our DFT code (120 atoms): 19 s on one H200.", "HSE06 electron–phonon couplings with the band edges in our DFT code (120 atoms): 210 s on one H100.", "DD-r²SCAN in our DFT code: both charges' relaxations, the points of both curves, and the searches for lower electronic states (120 atoms): 208 s on one H100.", "DD-r²SCAN relaxation of the perfect supercell, and band edges in the primitive cell, in our DFT code (120 atoms): 19 s on one H200.", "HISS in our DFT code: both charges' relaxations, the points of both curves, and the searches for lower electronic states (120 atoms): 206 s on one H100.", "HISS relaxation of the perfect supercell, and band edges in the primitive cell, in our DFT code (120 atoms): 31 s on one H200.", "r²SCAN in our DFT code: both charges' relaxations, the points of both curves, and the searches for lower electronic states (120 atoms): 970 s on 32 vCPUs (AMD EPYC 9755).", "r²SCAN relaxation of the perfect supercell, and band edges in the primitive cell, in our DFT code (120 atoms): 18 s on 32 vCPUs (AMD EPYC)."]}